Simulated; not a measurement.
{"formula": "ScMg2Au2Zn2", "space_group": "R-3m", "property": "orbital make-up of the electronic states", "method": {"name": "r²SCAN, with Löwdin's projections of the states", "program": "our DFT code", "known_error": "In our tests on 61 crystals, our DFT code and VASP agreed within 0.05 eV on a centre and 1 point on a share nine times in ten, but another choice of orbitals often changes a share by 10 to 60% of itself, and typically moves a centre by 0.1 eV, or by 0.3 for an early metal's d and 0.7 for a metal's p."}, "notes": ["Our DFT code projects the states on free atoms' orbitals, made orthogonal by Löwdin's method, and our own script averages over energy, so counts and shares are approximate.", "A shell's centre is the mean energy of the middle 80% of its filled states, over all its element's atoms, and its marks are the means around their 10% and 90% points. Its count includes its share of the bonds, so a formally empty shell has one too.", "In our tests against measurement (in arXiv:1505.05245 and arXiv:2007.11150), r²SCAN put the d states of Zn and Cd 1.6 to 3.2 eV too high.", "Energies are from the Fermi level, and states are counted down to −12 eV, or −17 for Sc 3d and Zn 3d. A shell may have gaps between its marks, so its centre is a mean and needn't be a level. Weight in a distant band can pull a mark far out, and the centre too.", "Densities of states are of both spins, and are converged to about 5%, except beside narrow peaks and in dips. Those at the Fermi level are averaged over about 0.1 eV, so beside a steep edge they take in its tail.", "The d shell of Sc is wide enough to take in part of the neighbours' states, so its weight in the filled states and at the Fermi level can be too high.", "These states are calculated without spin–orbit coupling, which would split Au 5d."], "caution": "Some of these results are doubtful; see the notes after them.", "structure": {"cell": {"a": 4.491, "c": 21.793}, "sites": [["Sc", "3a", 0, 0, 0], ["Mg", "6c", 0, 0, 0.1327], ["Au", "6c", 0, 0, 0.26], ["Zn", "6c", 0, 0, 0.3966]], "relaxed_in": "r²SCAN", "starting_structure": "a calculated one from the Alexandria database"}, "values": {"filled_shells": {"Sc 3d": {"electrons_per_atom": 2.2, "centre_eV": -1.98, "lower_mark_eV": -6.1, "upper_mark_eV": -0.2}, "Au 5d": {"electrons_per_atom": 9.7, "centre_eV": -5.23, "lower_mark_eV": -6.5, "upper_mark_eV": -4.5}, "Zn 3d": {"electrons_per_atom": 10.0, "centre_eV": -7.45, "lower_mark_eV": -7.7, "upper_mark_eV": -6.6}}, "states_at_the_fermi_level_per_eV_per_atom": 0.4, "mean_states_per_eV_per_atom_in_ranges_from_the_fermi_level": {"−1.5 to 0 eV": 0.41, "−0.3 to 0 eV": 0.4, "0 to 0.3 eV": 0.44, "0 to 1.5 eV": 0.41}, "shares_at_the_fermi_level_percent": {"Sc 3d": 41, "Au 5d": 4, "Zn 3d": 1, "the rest": 55}, "states_at_the_fermi_level_per_eV_per_atom_of_its_element": {"Sc 3d": 1.13, "Au 5d": 0.054, "Zn 3d": 0.008}}, "ground_state": {"method": "r²SCAN", "program": "our DFT code", "energy_above_hull_meV_per_atom": 34, "magnetic_order": "none"}, "notes_on_the_results": {"notes": ["Within 1.5 eV of the Fermi level the density of states, per eV and atom and averaged over about 0.1 eV, is highest (0.56) at +1.15 eV. Within 1.5 eV of the Fermi level it is lowest (0.27) at +0.75 eV.", "The rest of the states lies in shells that aren't named, such as most elements' outer s, or in no orbital, as between the atoms. At the Fermi level it is so large that the named shells are a poor description. Most metals' empty p shells aren't projected on, so their neighbours' counts and shares take in part of that weight."]}, "run_times": {"this_property": ["Our DFT code, r²SCAN single point with density of states (7 atoms, 9×9×9 k-mesh, 17×17×17 k-mesh for the density of states): 18 s on 16 vCPUs (AMD EPYC)."]}}